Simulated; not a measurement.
{"formula": "K3La2YS6", "space_group": "C2/m", "property": "Bader charges", "method": {"name": "r²SCAN+rVV10, with Bader's analysis of the density", "program": "our DFT code", "known_error": "In our tests on over 100 crystals, our DFT code's and VASP's mean charges of an element differed by 0.01 e in the median, and by about 0.3 e at most, in perchlorates, where our DFT code's match a calculation with all the electrons."}, "notes": ["A Bader charge is not an oxidation state: in a salt it's usually smaller, and in an alloy it also counts how the atoms share the space.", "Our own script averages the atoms' charges, and gives any maximum of the density on a bond between two like atoms of a non-metal or metalloid to those atoms.", "The remaining notes are on the crystal's structure and ground state.", "The gap in r²SCAN+rVV10 is typically 20 to 30% too narrow, by our tests."], "values": {"mean_charges_e": {"K": 0.81, "La": 1.92, "Y": 2.04, "S": -1.38}, "mean_basin_volumes_Å3": {"K": 21.2, "La": 21.3, "Y": 14.8, "S": 35.1}}, "structure": {"cell": {"a": 7.259, "b": 12.575, "c": 7.657, "beta": 108.45}, "sites": [["K", "2a", 0, 0, 0], ["K", "4g", 0, 0.3326, 0], ["La", "4h", 0, 0.1665, 0.5], ["Y", "2d", 0, 0.5, 0.5], ["S", "4i", 0.2487, 0, 0.709], ["S", "8j", 0.2303, 0.3394, 0.7093]], "relaxed_in": "r²SCAN+rVV10", "starting_structure": "a calculated one from the Alexandria database"}, "ground_state": {"method": "r²SCAN+rVV10", "program": "our DFT code", "energy_above_hull_meV_per_atom": 7, "magnetic_order": "none"}, "run_times": {"this_property": ["Our DFT code, r²SCAN+rVV10 single point with Bader charges (12 atoms, 5×5×5 k-mesh): 8 s on 16 vCPUs (AMD EPYC)."]}}